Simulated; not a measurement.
{"subject": "A step of wet etching: the Si–Si bond of SiF₃–Si(SiH₃)₂GeH₃, attacked in water by F⁻, with 3 further water molecules", "context": "The cluster is a free molecule that stands for one site of SiGe, with no lattice to hold it. The etchant is met in ammonium fluoride and buffered HF. Clusters and etchants are crossed systematically, so this needn't be a workable etch, and one step's rate isn't a film's etch rate.", "cluster_smiles": "F[Si:1](F)(F)[Si:2]([SiH3])([SiH3])[GeH3]", "etchant_smiles": "[F-:3]", "numbered_atoms": "1 is the centre, 2 leaves it, and 3 or an atom like it attacks. Protons on N, O, S and halogens are free to move, so the names are of the starting forms.", "total_charge": -1, "method": {"search": "A learned potential (OrbMol-v2), with a correction for the solvent that we fitted to DFT, searched at random for the complexes, intermediates and saddles, with protons passing directly or by way of the other molecules. It kept only paths on which the named etchant breaks the named bond, though a water may bind the centre too, and which leave the cluster's other bonds whole. So an attack by another of the molecules, on another bond or on a capping group may be faster. Most of that search ran on a quicker network that we taught to copy the potential, which then refined the lowest. All structures are closed shells, so no path by way of radicals, or of the solid's own electrons and holes, was searched.", "structures_and_vibrations": "B3LYP-D4 in PySCF, in a C-PCM continuum of water with SMD's radii (but at least 2 Å for metals), then converged the lowest candidates, followed each saddle downhill to both its ends by relaxations in short steps, and gave the vibrations, by differences of its forces. Its basis is def2-SVP on H to F, and def2-TZVP on heavier atoms without the main groups' f functions, with diffuse functions on N, chalcogens and halogens. Every structure, vibration and energy here is from DFT or beyond. ", "energies": "Final energies are single points by PySCF, in the def2-TZVPD basis with density fitting, in SMD's continuum of water at 25 °C, with SMD18's radii for Br and I and at least 2 Å for each metal. Elements past Kr have def2's scalar-relativistic core potentials, and there is no other relativity, no spin–orbit coupling and no counterpoise correction. The second continuum is C-PCM, with 1.2 times the van der Waals radii (1.32 Å for H, and at least 2.4 Å for metals) and no surface tensions. The values in a vacuum are on the same structures. There most ions with two or more negative charges don't bind their last electrons, which only the basis holds in. CCSD(T) is a composite estimate of its basis limit in a vacuum, with ωB97M-V's solvation energy added: Hartree–Fock in quadruple zeta, MP2's correlation extrapolated from triple and quadruple zeta (both by PySCF), and Psi4's DLPNO-CCSD(T) less its local MP2 in triple zeta, with its normal cut-offs, but for a tight one on pairs and looser ones on triples. The bases are jun-cc-pV(n+d)Z for H, B to F and Al to Cl, cc-pwCVnZ for the d block, and aug-cc-pwCVnZ less its highest diffuse shell for the heavier p block, with core potentials from Cu on. The d block's outer cores and the heavier p block's d shells are correlated, and other cores are frozen. On 14 small reactions of ours, the local approximation was 0.014 eV (0.6% of their mean size) from canonical CCSD(T) on average, and at most 0.04 eV (3%), and bound every complex a little too weakly.", "charges_and_bond_orders": "Charges, Wiberg's bond orders (both in intrinsic atomic orbitals) and frontier levels are ωB97M-V's in SMD. Atoms are numbered by their lines in that point's own structure, and angles are in degrees.", "free_energies": "A free energy adds to each method's energy the zero-point and thermal terms of a rigid rotor and harmonic oscillator, with Grimme's free-rotor entropy for soft modes, at 1 mol/L. Each state is the lowest arrangement that was found for it, with no symmetry number or entropy of conformers, so values are for one bond. Changes of conformer and of hydrogen bonds, the moves of protons away from an intermediate's centre or within the reactants' and products' complexes, and a metal's uptake of water are all taken to be fast.", "barriers_and_rates": "The barrier is the largest rise in free energy along the path, from the separate reactants, their complex, or any intermediate that is reached before that rise's top. B3LYP-D4, with estimated thermal terms, judges which minima off the path are so reached. But where such a minimum seemed deep enough to raise the barrier, and its way in lay within about 30 kJ/mol of that top, ωB97M-V at 25 °C settles it for all methods. Every method's barrier is along the path that is lowest by ωB97M-V, which needn't be its own lowest. Rates are Eyring's, with no tunnelling or recrossing. The continuum is that of pure water at 25 °C at every temperature, which is a rough stand-in for a hot or concentrated bath, and its own entropy is counted in the energy. Bringing molecules together costs a gas's entropy here, so a barrier from the separate reactants probably grows too fast with temperature, by roughly 15 kJ/mol in 100 K, and these rates give no reliable activation energy."}, "known_errors": "These calculations missed their check against measurements, in every method. On 31 measured rates of molecules in water, ωB97M-V's barriers are 13 kJ/mol (17%) off on average, which is over a hundredfold in rate. It orders 49 of 53 clearly different pairs of molecules' rates rightly, but its differences are about as far off as the measured ones are large. Against 19 etch rates of Si, Ge and their compounds, each taken as one site's barrier, it's 27 kJ/mol (30%) off, and orders only 16 of 21 clear pairs rightly, so it doesn't predict selectivities. Its 22 activation energies are 30 kJ/mol (51%) too low on average. No molecule tested an oxidation, fluoride's attack on Si, or any bond of Si or Ge but Si–O, and nothing tested HfO₂, ZrO₂, a low-k film or any III–V compound but AlN. For Si–Si and Si–H bonds, ωB97M-V's barriers are 4 kJ/mol (5%) off on average against five etch rates of silicon, in baths with no oxidant. In our own tests, three new searches in place of the one, with an earlier and less thorough way of following them up, moved 102 barriers by 4 kJ/mol (6%) on average, 13 of them by over 10, and by at most 26. Converging and vibrating the structures again in a triple-zeta basis on every atom moved 21 smaller cases' barriers by 1.2 kJ/mol (1.4%) on average, and by at most 4. The forces leave out the grid's response. Adding it, on a finer grid, moved 34 structures' free energies by 0.3 kJ/mol on average (0.4% of a typical barrier), and by at most 3.", "separate_reactants": {"about": "The zero of every level is the cluster alone at 1 mol/L, and the etchant together with its waters at 1 mol/L, each in the continuum.", "cluster": {"centre": "Si2", "centre's_charge": 1.72, "centre's_neighbours": [{"atoms": "Si2–Si5", "group": "Si(Ge)(Si)(Si), which leaves", "length_ang": 2.313, "bond_order": 0.93, "charge": -0.25}, {"atoms": "Si2–F1", "group": "F", "length_ang": 1.606, "bond_order": 0.65, "charge": -0.57, "hydrogen_bonds_accepted": 0, "angle_from_the_leaving_atom": 114}, {"atoms": "Si2–F3", "group": "F", "length_ang": 1.606, "bond_order": 0.65, "charge": -0.57, "hydrogen_bonds_accepted": 0, "angle_from_the_leaving_atom": 115}, {"atoms": "Si2–F4", "group": "F", "length_ang": 1.606, "bond_order": 0.65, "charge": -0.57, "hydrogen_bonds_accepted": 0, "angle_from_the_leaving_atom": 114}], "highest_filled_eV": -9.889, "lowest_empty_eV": 0.797, "imaginary_modes_counted_as_real_per_cm": ["20i"]}, "etchant_with_its_waters": {"molecules": "F⁻ + 3 H₂O", "highest_filled_eV": -11.043, "imaginary_modes_counted_as_real_per_cm": ["44i"]}}, "mechanism": "associative: the centre takes a new group, and the bond breaks afterwards", "lowest_path_found": [{"point": "held point 1", "what": "No lower saddle was found for this part, in which Si2–F9 forms. In its place this is the structure relaxed with Si2–F9 held apart, from which DFT falls to the bonded side when it's let go.", "force_left_on_that_bond_eV_per_ang": 0.12, "free_energy_at_25_C_kJ_per_mol": {"ωB97M-V": 27.0, "PBE0-D3(BJ)": 35.5, "r²SCAN-D4": 27.8, "LC-ωPBE-D3(BJ)": 33.0, "ωB97M-V in C-PCM": 33.9}, "energy_without_thermal_terms_by_ωB97M-V_kJ_per_mol": -38.5, "centre": "Si2", "centre's_charge": 1.71, "centre's_neighbours": [{"atoms": "Si2–Si5", "group": "Si(Ge)(Si)(Si), which leaves", "length_ang": 2.317, "bond_order": 0.93, "charge": -0.21}, {"atoms": "Si2–F1", "group": "F", "length_ang": 1.609, "bond_order": 0.64, "charge": -0.57, "hydrogen_bonds_accepted": 0, "angle_from_the_leaving_atom": 115}, {"atoms": "Si2–F3", "group": "F", "length_ang": 1.606, "bond_order": 0.65, "charge": -0.57, "hydrogen_bonds_accepted": 0, "angle_from_the_leaving_atom": 116}, {"atoms": "Si2–F4", "group": "F", "length_ang": 1.611, "bond_order": 0.64, "charge": -0.58, "hydrogen_bonds_accepted": 0, "angle_from_the_leaving_atom": 113}, {"atoms": "Si2–F9", "group": "F", "length_ang": 3.276, "bond_order": 0, "charge": -0.66, "hydrogen_bonds_accepted": 3, "angle_from_the_leaving_atom": 62}]}, {"point": "intermediate 1", "what": "an adduct", "molecules": "GeSi₄H₉F₄⁻ + 3 H₂O", "free_energy_at_25_C_kJ_per_mol": {"ωB97M-V": -25.5, "PBE0-D3(BJ)": -18.3, "r²SCAN-D4": -24.7, "LC-ωPBE-D3(BJ)": -18.5, "ωB97M-V in C-PCM": -26.7}, "energy_without_thermal_terms_by_ωB97M-V_kJ_per_mol": -99.2, "centre": "Si2", "centre's_charge": 1.73, "centre's_neighbours": [{"atoms": "Si2–Si5", "group": "Si(Ge)(Si)(Si), which leaves", "length_ang": 2.345, "bond_order": 0.86, "charge": -0.24}, {"atoms": "Si2–F1", "group": "F", "length_ang": 1.642, "bond_order": 0.6, "charge": -0.6, "hydrogen_bonds_accepted": 0, "angle_from_the_leaving_atom": 122}, {"atoms": "Si2–F3", "group": "F", "length_ang": 1.737, "bond_order": 0.47, "charge": -0.62, "hydrogen_bonds_accepted": 1, "angle_from_the_leaving_atom": 92}, {"atoms": "Si2–F4", "group": "F", "length_ang": 1.652, "bond_order": 0.58, "charge": -0.58, "hydrogen_bonds_accepted": 1, "angle_from_the_leaving_atom": 126}, {"atoms": "Si2–F9", "group": "F", "length_ang": 1.705, "bond_order": 0.51, "charge": -0.65, "hydrogen_bonds_accepted": 0, "angle_from_the_leaving_atom": 90}]}, {"point": "saddle 1", "what": "Between the two ends of its descents, Si2–O11 forms.", "unstable_mode_per_cm": "60i", "that_mode_mostly_changes": ["Si2–O11"], "free_energy_at_25_C_kJ_per_mol": {"ωB97M-V": -5.8, "PBE0-D3(BJ)": 7.9, "r²SCAN-D4": -4.2, "LC-ωPBE-D3(BJ)": 6.7, "ωB97M-V in C-PCM": -12.8}, "energy_without_thermal_terms_by_ωB97M-V_kJ_per_mol": -83.5, "centre": "Si2", "centre's_charge": 1.72, "centre's_neighbours": [{"atoms": "Si2–Si5", "group": "Si(Ge)(Si)(Si), which leaves", "length_ang": 2.367, "bond_order": 0.83, "charge": -0.22}, {"atoms": "Si2–F1", "group": "F", "length_ang": 1.659, "bond_order": 0.57, "charge": -0.61, "hydrogen_bonds_accepted": 0, "angle_from_the_leaving_atom": 154}, {"atoms": "Si2–F3", "group": "F", "length_ang": 1.701, "bond_order": 0.51, "charge": -0.64, "hydrogen_bonds_accepted": 0, "angle_from_the_leaving_atom": 90}, {"atoms": "Si2–F4", "group": "F", "length_ang": 1.655, "bond_order": 0.56, "charge": -0.62, "hydrogen_bonds_accepted": 0, "angle_from_the_leaving_atom": 105}, {"atoms": "Si2–F9", "group": "F", "length_ang": 1.734, "bond_order": 0.47, "charge": -0.61, "hydrogen_bonds_accepted": 1, "angle_from_the_leaving_atom": 89}, {"atoms": "Si2–O11", "group": "OH₂", "length_ang": 2.656, "bond_order": 0.11, "charge": -0.78, "hydrogen_bonds_accepted": 0, "angle_from_the_leaving_atom": 81}]}, {"point": "intermediate 2", "what": "an adduct", "molecules": "GeSi₄H₁₁OF₄⁻ + 2 H₂O", "free_energy_at_25_C_kJ_per_mol": {"ωB97M-V": -16.2, "PBE0-D3(BJ)": -5.0, "r²SCAN-D4": -16.8, "LC-ωPBE-D3(BJ)": -6.0, "ωB97M-V in C-PCM": -17.3}, "energy_without_thermal_terms_by_ωB97M-V_kJ_per_mol": -100.9, "centre": "Si2", "centre's_charge": 1.75, "centre's_neighbours": [{"atoms": "Si2–Si5", "group": "Si(Ge)(Si)(Si), which leaves", "length_ang": 2.42, "bond_order": 0.74, "charge": -0.25}, {"atoms": "Si2–F1", "group": "F", "length_ang": 1.724, "bond_order": 0.47, "charge": -0.62, "hydrogen_bonds_accepted": 1, "angle_from_the_leaving_atom": 92}, {"atoms": "Si2–F3", "group": "F", "length_ang": 1.692, "bond_order": 0.52, "charge": -0.64, "hydrogen_bonds_accepted": 0, "angle_from_the_leaving_atom": 92}, {"atoms": "Si2–F4", "group": "F", "length_ang": 1.69, "bond_order": 0.53, "charge": -0.64, "hydrogen_bonds_accepted": 0, "angle_from_the_leaving_atom": 177}, {"atoms": "Si2–F9", "group": "F", "length_ang": 1.706, "bond_order": 0.49, "charge": -0.65, "hydrogen_bonds_accepted": 0, "angle_from_the_leaving_atom": 89}, {"atoms": "Si2–O12", "group": "OH₂", "length_ang": 1.981, "bond_order": 0.35, "charge": -0.7, "hydrogen_bonds_accepted": 0, "angle_from_the_leaving_atom": 92}]}, {"point": "saddle 2", "what": "Between the two ends of its descents, Si2–Si5 breaks.", "unstable_mode_per_cm": "28i", "that_mode_mostly_changes": ["Si2–Si5"], "free_energy_at_25_C_kJ_per_mol": {"ωB97M-V": 15.7, "PBE0-D3(BJ)": 25.8, "r²SCAN-D4": 10.4, "LC-ωPBE-D3(BJ)": 44.4, "ωB97M-V in C-PCM": 8.2}, "energy_without_thermal_terms_by_ωB97M-V_kJ_per_mol": -62.4, "centre": "Si2", "centre's_charge": 2.05, "centre's_neighbours": [{"atoms": "Si2–Si5", "group": "Si(Ge)(Si)(Si), which leaves", "length_ang": 3.667, "bond_order": 0.06, "charge": -0.48}, {"atoms": "Si2–F1", "group": "F", "length_ang": 1.652, "bond_order": 0.56, "charge": -0.62, "hydrogen_bonds_accepted": 0, "angle_from_the_leaving_atom": 82}, {"atoms": "Si2–F3", "group": "F", "length_ang": 1.646, "bond_order": 0.59, "charge": -0.6, "hydrogen_bonds_accepted": 0, "angle_from_the_leaving_atom": 78}, {"atoms": "Si2–F4", "group": "F", "length_ang": 1.619, "bond_order": 0.6, "charge": -0.6, "hydrogen_bonds_accepted": 0, "angle_from_the_leaving_atom": 177}, {"atoms": "Si2–F9", "group": "F", "length_ang": 1.652, "bond_order": 0.56, "charge": -0.62, "hydrogen_bonds_accepted": 0, "angle_from_the_leaving_atom": 78}, {"atoms": "Si2–O12", "group": "OH₂", "length_ang": 1.776, "bond_order": 0.52, "charge": -0.72, "hydrogen_bonds_accepted": 0, "angle_from_the_leaving_atom": 78}], "other_imaginary_modes_counted_as_real_per_cm": ["3i"]}, {"point": "intermediate 3", "what": "an intermediate with the bond broken and a new group on the centre", "molecules": "SiH₂OF₄ + GeSi₃H₉⁻ + 2 H₂O", "free_energy_at_25_C_kJ_per_mol": {"ωB97M-V": 0.8, "PBE0-D3(BJ)": 5.4, "r²SCAN-D4": -7.9, "LC-ωPBE-D3(BJ)": 26.3, "ωB97M-V in C-PCM": -5.4}, "energy_without_thermal_terms_by_ωB97M-V_kJ_per_mol": -72.2, "centre": "Si2", "centre's_charge": 2.08, "centre's_neighbours": [{"atoms": "Si2–Si5", "group": "Si(Ge)(Si)(Si), which leaves", "length_ang": 5.256, "bond_order": 0, "charge": -0.47}, {"atoms": "Si2–F1", "group": "F", "length_ang": 1.672, "bond_order": 0.54, "charge": -0.64, "hydrogen_bonds_accepted": 0, "angle_from_the_leaving_atom": 78}, {"atoms": "Si2–F3", "group": "F", "length_ang": 1.627, "bond_order": 0.61, "charge": -0.6, "hydrogen_bonds_accepted": 0, "angle_from_the_leaving_atom": 85}, {"atoms": "Si2–F4", "group": "F", "length_ang": 1.627, "bond_order": 0.61, "charge": -0.6, "hydrogen_bonds_accepted": 0, "angle_from_the_leaving_atom": 156}, {"atoms": "Si2–F9", "group": "F", "length_ang": 1.672, "bond_order": 0.54, "charge": -0.64, "hydrogen_bonds_accepted": 0, "angle_from_the_leaving_atom": 99}, {"atoms": "Si2–O12", "group": "OH₂", "length_ang": 1.707, "bond_order": 0.58, "charge": -0.74, "hydrogen_bonds_accepted": 0, "angle_from_the_leaving_atom": 39}]}, {"point": "saddle 3", "what": "Between the two ends of its descents, H25 moves from O11 to Si5 and H27 moves from O12 to O11.", "unstable_mode_per_cm": "502i", "that_mode_mostly_changes": ["O11–H27", "O12–H27"], "free_energy_at_25_C_kJ_per_mol": {"ωB97M-V": 0.7, "PBE0-D3(BJ)": 4.1, "r²SCAN-D4": -10.9, "LC-ωPBE-D3(BJ)": 23.9, "ωB97M-V in C-PCM": -4.6}, "energy_without_thermal_terms_by_ωB97M-V_kJ_per_mol": -66.7, "note": "By ωB97M-V, with the thermal terms, it lies under a neighbouring minimum, and so is no barrier from that side.", "centre": "Si2", "centre's_charge": 2.07, "centre's_neighbours": [{"atoms": "Si2–Si5", "group": "Si(Ge)(Si)(Si), which leaves", "length_ang": 4.841, "bond_order": 0, "charge": -0.46}, {"atoms": "Si2–F1", "group": "F", "length_ang": 1.679, "bond_order": 0.53, "charge": -0.64, "hydrogen_bonds_accepted": 0, "angle_from_the_leaving_atom": 108}, {"atoms": "Si2–F3", "group": "F", "length_ang": 1.678, "bond_order": 0.53, "charge": -0.64, "hydrogen_bonds_accepted": 0, "angle_from_the_leaving_atom": 71}, {"atoms": "Si2–F4", "group": "F", "length_ang": 1.632, "bond_order": 0.6, "charge": -0.6, "hydrogen_bonds_accepted": 0, "angle_from_the_leaving_atom": 72}, {"atoms": "Si2–F9", "group": "F", "length_ang": 1.632, "bond_order": 0.6, "charge": -0.6, "hydrogen_bonds_accepted": 0, "angle_from_the_leaving_atom": 160}, {"atoms": "Si2–O12", "group": "OH₂", "length_ang": 1.689, "bond_order": 0.62, "charge": -0.79, "hydrogen_bonds_accepted": 0, "angle_from_the_leaving_atom": 54}], "other_changing_bonds": [{"atoms": "Si5–H25", "length_ang": 2.212, "bond_order": 0.19}, {"atoms": "O11–H25", "length_ang": 1.028, "bond_order": 0.67}, {"atoms": "O11–H27", "length_ang": 1.206, "bond_order": 0.42}, {"atoms": "O12–H27", "length_ang": 1.204, "bond_order": 0.41}]}, {"point": "the products' complex", "molecules": "SiHOF₄⁻ + GeSi₃H₁₀ + 2 H₂O", "free_energy_at_25_C_kJ_per_mol": {"ωB97M-V": -120.2, "PBE0-D3(BJ)": -95.2, "r²SCAN-D4": -115.0, "LC-ωPBE-D3(BJ)": -103.1, "ωB97M-V in C-PCM": -121.0}, "energy_without_thermal_terms_by_ωB97M-V_kJ_per_mol": -193.4, "centre": "Si2", "centre's_charge": 2.04, "centre's_neighbours": [{"atoms": "Si2–Si5", "group": "SiH(Ge)(Si)(Si), which leaves", "length_ang": 4.395, "bond_order": 0, "charge": 0.04}, {"atoms": "Si2–F1", "group": "F", "length_ang": 1.64, "bond_order": 0.58, "charge": -0.61, "hydrogen_bonds_accepted": 0}, {"atoms": "Si2–F3", "group": "F", "length_ang": 1.641, "bond_order": 0.59, "charge": -0.61, "hydrogen_bonds_accepted": 0}, {"atoms": "Si2–F4", "group": "F", "length_ang": 1.692, "bond_order": 0.52, "charge": -0.65, "hydrogen_bonds_accepted": 0}, {"atoms": "Si2–F9", "group": "F", "length_ang": 1.725, "bond_order": 0.48, "charge": -0.63, "hydrogen_bonds_accepted": 1}, {"atoms": "Si2–O10", "group": "OH", "length_ang": 1.643, "bond_order": 0.75, "charge": -0.94, "hydrogen_bonds_accepted": 0}], "imaginary_modes_counted_as_real_per_cm": ["19i"]}], "barrier": {"at_25_C_kJ_per_mol": {"ωB97M-V": 41.2, "PBE0-D3(BJ)": 44.1, "r²SCAN-D4": 35.1, "LC-ωPBE-D3(BJ)": 62.9, "ωB97M-V in C-PCM": 34.9}, "range_over_the_methods_kJ_per_mol": 28.0, "that_range_as_percent_of_ωB97M-V's_barrier": 68, "by_ωB97M-V_it_runs": "from intermediate 1 to saddle 2", "its_parts_by_ωB97M-V_kJ_per_mol": {"energy_in_a_vacuum": 47.3, "the_continuum": -10.5, "zero_point_energy": 0.3, "thermal_enthalpy": -6.1, "minus_T_times_entropy": 10.1}, "the_same_rise_by_the_structures'_B3LYP-D4_kJ_per_mol": 64.1}, "rates": [{"celsius": 25, "barrier_by_ωB97M-V_kJ_per_mol": 41.2, "log10_of_the_rate_per_second_with_1_mol_per_L_of_etchant": {"ωB97M-V": 5.6, "PBE0-D3(BJ)": 5.1, "r²SCAN-D4": 6.6, "LC-ωPBE-D3(BJ)": 1.8, "ωB97M-V in C-PCM": 6.7}}, {"celsius": 80, "barrier_by_ωB97M-V_kJ_per_mol": 42.8, "log10_of_the_rate_per_second_with_1_mol_per_L_of_etchant": {"ωB97M-V": 6.5, "PBE0-D3(BJ)": 6.1, "r²SCAN-D4": 7.2, "LC-ωPBE-D3(BJ)": 3.3, "ωB97M-V in C-PCM": 6.3}}], "no_reactants'_complex": "By ωB97M-V at 25 °C, the lowest that was found lies above both the separate reactants and a saddle or held point that leads on from it, so it's left out, and the path starts from the separate reactants.", "another_path": {"mechanism": "associative: the centre takes a new group, and the bond breaks afterwards", "points": ["held point 1", "intermediate 1", "saddle 1", "intermediate 2", {"point": "saddle 4", "what": "Between the two ends of its descents, Si2–Si5 breaks and H27 moves from O12 to O11.", "unstable_mode_per_cm": "34i", "that_mode_mostly_changes": ["Si2–Si5", "O11–H27"], "free_energy_at_25_C_kJ_per_mol": {"ωB97M-V": 20.3, "PBE0-D3(BJ)": 29.6, "r²SCAN-D4": 13.6, "LC-ωPBE-D3(BJ)": 47.6, "ωB97M-V in C-PCM": 18.2}, "energy_without_thermal_terms_by_ωB97M-V_kJ_per_mol": -60.7, "centre": "Si2", "centre's_charge": 2.05, "centre's_neighbours": [{"atoms": "Si2–Si5", "group": "Si(Ge)(Si)(Si), which leaves", "length_ang": 3.562, "bond_order": 0.08, "charge": -0.48}, {"atoms": "Si2–F1", "group": "F", "length_ang": 1.649, "bond_order": 0.56, "charge": -0.61, "hydrogen_bonds_accepted": 0, "angle_from_the_leaving_atom": 87}, {"atoms": "Si2–F3", "group": "F", "length_ang": 1.622, "bond_order": 0.6, "charge": -0.6, "hydrogen_bonds_accepted": 0, "angle_from_the_leaving_atom": 173}, {"atoms": "Si2–F4", "group": "F", "length_ang": 1.652, "bond_order": 0.56, "charge": -0.61, "hydrogen_bonds_accepted": 0, "angle_from_the_leaving_atom": 74}, {"atoms": "Si2–F9", "group": "F", "length_ang": 1.647, "bond_order": 0.59, "charge": -0.61, "hydrogen_bonds_accepted": 0, "angle_from_the_leaving_atom": 80}, {"atoms": "Si2–O12", "group": "OH₂", "length_ang": 1.779, "bond_order": 0.51, "charge": -0.72, "hydrogen_bonds_accepted": 0, "angle_from_the_leaving_atom": 78}], "other_changing_bonds": [{"atoms": "O11–H27", "length_ang": 1.349, "bond_order": 0.3}, {"atoms": "O12–H27", "length_ang": 1.102, "bond_order": 0.53}]}, {"point": "intermediate 4", "what": "an intermediate with the bond broken and a new group on the centre", "molecules": "SiHOF₄⁻ + GeSi₃H₉⁻ + H₃O⁺ + H₂O", "free_energy_at_25_C_kJ_per_mol": {"ωB97M-V": 1.3, "PBE0-D3(BJ)": 4.6, "r²SCAN-D4": -10.2, "LC-ωPBE-D3(BJ)": 25.2, "ωB97M-V in C-PCM": -1.8}, "energy_without_thermal_terms_by_ωB97M-V_kJ_per_mol": -77.7, "centre": "Si2", "centre's_charge": 2.06, "centre's_neighbours": [{"atoms": "Si2–Si5", "group": "Si(Ge)(Si)(Si), which leaves", "length_ang": 5.01, "bond_order": 0, "charge": -0.45}, {"atoms": "Si2–F1", "group": "F", "length_ang": 1.632, "bond_order": 0.6, "charge": -0.6, "hydrogen_bonds_accepted": 0, "angle_from_the_leaving_atom": 177}, {"atoms": "Si2–F3", "group": "F", "length_ang": 1.632, "bond_order": 0.6, "charge": -0.6, "hydrogen_bonds_accepted": 0, "angle_from_the_leaving_atom": 66}, {"atoms": "Si2–F4", "group": "F", "length_ang": 1.685, "bond_order": 0.53, "charge": -0.64, "hydrogen_bonds_accepted": 0, "angle_from_the_leaving_atom": 91}, {"atoms": "Si2–F9", "group": "F", "length_ang": 1.702, "bond_order": 0.5, "charge": -0.62, "hydrogen_bonds_accepted": 1, "angle_from_the_leaving_atom": 90}, {"atoms": "Si2–O12", "group": "OH", "length_ang": 1.675, "bond_order": 0.67, "charge": -0.86, "hydrogen_bonds_accepted": 1, "angle_from_the_leaving_atom": 56}], "imaginary_modes_counted_as_real_per_cm": ["24i"]}, {"point": "saddle 5", "what": "Between the two ends of its descents, H25 moves from O12 to Si5.", "unstable_mode_per_cm": "378i", "that_mode_mostly_changes": ["Si5–H25", "O12–H25"], "free_energy_at_25_C_kJ_per_mol": {"ωB97M-V": -4.1, "PBE0-D3(BJ)": -2.3, "r²SCAN-D4": -19.4, "LC-ωPBE-D3(BJ)": 16.2, "ωB97M-V in C-PCM": -12.2}, "energy_without_thermal_terms_by_ωB97M-V_kJ_per_mol": -72.4, "note": "By ωB97M-V, with the thermal terms, it lies under a neighbouring minimum, and so is no barrier from that side.", "centre": "Si2", "centre's_charge": 2.06, "centre's_neighbours": [{"atoms": "Si2–Si5", "group": "Si(Ge)(Si)(Si), which leaves", "length_ang": 4.889, "bond_order": 0, "charge": -0.38}, {"atoms": "Si2–F1", "group": "F", "length_ang": 1.633, "bond_order": 0.6, "charge": -0.6, "hydrogen_bonds_accepted": 0, "angle_from_the_leaving_atom": 172}, {"atoms": "Si2–F3", "group": "F", "length_ang": 1.701, "bond_order": 0.5, "charge": -0.62, "hydrogen_bonds_accepted": 1, "angle_from_the_leaving_atom": 83}, {"atoms": "Si2–F4", "group": "F", "length_ang": 1.632, "bond_order": 0.6, "charge": -0.6, "hydrogen_bonds_accepted": 0, "angle_from_the_leaving_atom": 65}, {"atoms": "Si2–F9", "group": "F", "length_ang": 1.688, "bond_order": 0.53, "charge": -0.65, "hydrogen_bonds_accepted": 0, "angle_from_the_leaving_atom": 98}, {"atoms": "Si2–O11", "group": "OH", "length_ang": 1.672, "bond_order": 0.68, "charge": -0.87, "hydrogen_bonds_accepted": 1, "angle_from_the_leaving_atom": 58}], "other_changing_bonds": [{"atoms": "Si5–H25", "length_ang": 1.943, "bond_order": 0.4}, {"atoms": "O12–H25", "length_ang": 1.146, "bond_order": 0.49}], "other_imaginary_modes_counted_as_real_per_cm": ["1i"]}, "the products' complex"], "barrier_at_25_C_kJ_per_mol": {"ωB97M-V": 45.8, "PBE0-D3(BJ)": 47.9, "r²SCAN-D4": 38.3, "LC-ωPBE-D3(BJ)": 66.1, "ωB97M-V in C-PCM": 44.8}}, "other_minima": [{"point": "intermediate 5", "what": "an adduct", "molecules": "GeSi₄H₁₀OF₃⁻ + HF + 2 H₂O", "free_energy_at_25_C_kJ_per_mol": {"ωB97M-V": -6.2, "PBE0-D3(BJ)": -4.6, "r²SCAN-D4": -9.1, "LC-ωPBE-D3(BJ)": -4.3, "ωB97M-V in C-PCM": -15.1}, "energy_without_thermal_terms_by_ωB97M-V_kJ_per_mol": -82.3, "centre": "Si2", "centre's_charge": 1.69, "centre's_neighbours": [{"atoms": "Si2–Si5", "group": "Si(Ge)(Si)(Si), which leaves", "length_ang": 2.349, "bond_order": 0.84, "charge": -0.24}, {"atoms": "Si2–F1", "group": "F", "length_ang": 1.728, "bond_order": 0.48, "charge": -0.65, "hydrogen_bonds_accepted": 0, "angle_from_the_leaving_atom": 90}, {"atoms": "Si2–F3", "group": "F", "length_ang": 1.741, "bond_order": 0.45, "charge": -0.63, "hydrogen_bonds_accepted": 1, "angle_from_the_leaving_atom": 91}, {"atoms": "Si2–F4", "group": "F", "length_ang": 1.647, "bond_order": 0.59, "charge": -0.6, "hydrogen_bonds_accepted": 0, "angle_from_the_leaving_atom": 121}, {"atoms": "Si2–O10", "group": "OH", "length_ang": 1.684, "bond_order": 0.69, "charge": -0.88, "hydrogen_bonds_accepted": 1, "angle_from_the_leaving_atom": 124}]}], "net_reaction": {"about": "That bond's reaction with the neutral reagent, between separate molecules in the continuum with no explicit water, each at 1 mol/L but for water, which is pure. Against eight measured equilibria, ωB97M-V's net reactions are 28 kJ/mol (109%) too favourable for the four in which HF replaces a borate's OH, and 6 (47%) off on average for the rest. Against the NBS tables (Wagman et al., J. Phys. Chem. Ref. Data 11, Suppl. 2, 1982), ωB97M-V in SMD hydrates a lone HF 14 kJ/mol (43%) too weakly, and a water 4 kJ/mol (16%) too strongly, which by itself makes the side with HF too high.", "smiles": "F + F[Si](F)(F)[Si]([SiH3])([SiH3])[GeH3] >> F[Si](F)(F)F + [SiH3][SiH]([SiH3])[GeH3]", "free_energy_at_25_C_kJ_per_mol": {"ωB97M-V": -116.0, "PBE0-D3(BJ)": -97.9, "r²SCAN-D4": -117.5, "LC-ωPBE-D3(BJ)": -99.7, "CCSD(T)": -120.2, "ωB97M-V in C-PCM": -120.4}, "energy_without_thermal_terms_by_ωB97M-V_kJ_per_mol": -103.8}, "other_saddles_or_held_points": {"about": "These are the structures' own B3LYP-D4 energies, with no thermal terms, above the separate reactants. None is on the paths above.", "list": [{"between": ["intermediate 5", "an adduct"], "is_a_saddle": true, "energy_kJ_per_mol": -19.3, "changing_bonds_ang": ["Si–F 2.16", "F–H 1.16", "O–H 1.19"]}, {"between": ["intermediate 2", "an adduct"], "is_a_saddle": true, "energy_kJ_per_mol": -16.7, "changing_bonds_ang": ["O–H 1.48", "O–H 2.22", "O–H 1.05"]}, {"between": ["the reactants' complex", "an adduct"], "is_a_saddle": false, "energy_kJ_per_mol": -15.7, "changing_bonds_ang": ["Si–O 3.37"]}, {"between": ["intermediate 4", "an adduct"], "is_a_saddle": true, "energy_kJ_per_mol": -1.9, "changing_bonds_ang": ["Si–Si 3.32"]}]}, "starts_in_the_search": 8356, "doubts": ["Some of these results are doubtful; see the notes after them."], "series": ["SiF₃ bound to a larger piece of Si or SiGe, in which what changes is the group that leaves", "SiF₃–Si(SiH₃)₂GeH₃ with each etchant"], "structures_ang": {"the separate cluster": ["F 0.516 -2.993 -0.996", "Si -0.674 -1.929 -0.809", "F -1.766 -2.699 0.082", "F -1.349 -1.820 -2.262", "Si 0.023 0.099 0.058", "Si -1.911 1.394 0.370", "Si 1.114 -0.390 2.079", "Ge 1.504 1.040 -1.581", "H -2.817 0.732 1.342", "H -2.616 1.566 -0.925", "H -1.513 2.725 0.894", "H 2.272 -1.282 1.822", "H 1.592 0.880 2.681", "H 0.175 -1.057 3.017", "H 0.736 1.273 -2.895", "H 2.679 0.077 -1.828", "H 2.037 2.382 -1.048"], "held point 1": ["F 2.624 1.322 -0.438", "Si 1.370 1.153 -1.433", "F 1.746 -0.124 -2.333", "F 1.537 2.392 -2.448", "Si -0.711 1.104 -0.415", "Si -1.830 -0.842 -1.093", "Si -0.401 1.225 1.907", "Ge -1.839 3.061 -1.222", "F 0.700 -1.343 0.581", "O 1.420 -3.246 -1.058", "O -0.468 -2.797 2.398", "O 3.103 -1.014 1.547", "H -0.979 -1.699 -1.953", "H -2.296 -1.607 0.088", "H -3.028 -0.452 -1.887", "H -0.951 2.520 2.397", "H -1.147 0.133 2.578", "H 1.030 1.169 2.283", "H -3.243 3.142 -0.587", "H -2.000 3.012 -2.756", "H -1.060 4.340 -0.850", "H 0.790 -3.225 -1.792", "H 1.128 -2.507 -0.459", "H -1.043 -2.195 2.893", "H -0.042 -2.219 1.708", "H 2.182 -1.124 1.185", "H 3.409 -0.181 1.158"], "intermediate 1": ["F 0.899 3.299 -0.941", "Si 0.116 1.859 -0.832", "F -0.204 2.197 0.842", "F -1.504 1.999 -1.122", "Si 1.245 -0.123 -0.288", "Si 3.444 0.102 -1.068", "Si 1.328 -0.552 2.010", "Ge 0.351 -2.038 -1.417", "F 0.381 1.572 -2.492", "O -2.821 -1.133 0.971", "O -3.191 -0.284 -1.651", "O -2.372 1.272 2.218", "H 4.262 -1.082 -0.688", "H 3.471 0.223 -2.550", "H 4.099 1.311 -0.498", "H 1.952 0.581 2.746", "H 2.135 -1.772 2.287", "H -0.032 -0.775 2.568", "H -0.099 -1.687 -2.850", "H 1.430 -3.141 -1.514", "H -0.853 -2.640 -0.663", "H -2.634 -0.294 1.460", "H -1.975 -1.606 0.957", "H -3.082 -0.620 -0.730", "H -2.660 0.529 -1.659", "H -1.584 1.638 1.763", "H -2.100 1.166 3.142"], "saddle 1": ["F 1.028 -1.271 2.235", "Si 1.166 -0.844 0.638", "F 2.472 0.164 1.052", "F 2.112 -2.084 0.084", "Si 0.712 0.492 -1.262", "Si 1.735 -0.511 -3.117", "Si 1.594 2.654 -1.120", "Ge -1.612 0.661 -1.802", "F -0.314 -1.702 0.354", "O -2.057 -2.632 2.211", "O -0.332 1.027 1.783", "O -1.781 -0.342 3.695", "H 1.215 -1.890 -3.337", "H 3.209 -0.614 -2.929", "H 1.502 0.256 -4.373", "H 1.226 3.470 -2.312", "H 3.081 2.629 -1.044", "H 1.093 3.376 0.081", "H -2.429 1.228 -0.617", "H -1.857 1.597 -3.009", "H -2.216 -0.716 -2.159", "H -1.689 -3.418 2.642", "H -1.394 -2.380 1.532", "H -0.999 1.454 1.224", "H -2.659 0.039 3.848", "H -1.948 -1.199 3.229", "H -0.859 0.555 2.473"], "intermediate 2": ["F 0.347 -1.457 1.728", "Si -0.882 -0.255 1.868", "F -2.138 -1.386 1.796", "F -0.787 -0.408 3.549", "Si -0.940 0.075 -0.528", "Si 0.275 -1.448 -1.828", "Si -3.124 -0.084 -1.360", "Ge -0.198 2.229 -1.278", "F -1.910 1.092 2.062", "O 2.938 -1.931 1.102", "O 2.803 0.763 0.694", "O 0.603 1.043 2.065", "H 1.746 -1.269 -1.672", "H -0.017 -1.320 -3.286", "H -0.032 -2.858 -1.453", "H -3.683 -1.458 -1.203", "H -3.214 0.249 -2.812", "H -4.055 0.842 -0.652", "H 1.344 2.320 -1.403", "H -0.762 2.621 -2.667", "H -0.620 3.353 -0.299", "H 2.989 -2.470 0.298", "H 1.982 -1.889 1.320", "H 2.618 0.961 -0.237", "H 2.968 -0.213 0.731", "H 0.306 1.962 1.962", "H 1.442 0.936 1.505"], "saddle 2": ["F -0.475 -1.903 2.649", "Si -0.686 -0.267 2.724", "F -2.267 -0.464 2.311", "F -0.742 -0.062 4.329", "Si -0.510 -0.565 -0.927", "Si -0.508 -1.638 -3.020", "Si -2.726 0.207 -1.073", "Ge 0.522 1.470 -1.709", "F -0.766 1.312 2.241", "O 1.977 -1.982 0.884", "O 2.149 2.049 1.690", "O 1.062 -0.160 2.426", "H 0.863 -2.078 -3.431", "H -1.024 -0.860 -4.193", "H -1.325 -2.893 -3.009", "H -3.721 -0.849 -0.707", "H -3.163 0.690 -2.423", "H -3.003 1.352 -0.153", "H 2.021 1.280 -2.087", "H -0.101 2.191 -2.944", "H 0.553 2.586 -0.615", "H 1.263 -1.768 0.230", "H 2.804 -1.722 0.446", "H 3.083 1.915 1.460", "H 1.727 2.350 0.865", "H 1.514 -0.918 1.902", "H 1.476 0.730 2.133"], "intermediate 3": ["F -1.031 -1.531 3.452", "Si -0.912 0.136 3.484", "F -2.447 0.283 2.964", "F -0.680 0.119 5.094", "Si 0.186 -0.918 -1.547", "Si -0.723 -1.652 -3.587", "Si -1.621 0.471 -0.960", "Ge 1.538 0.847 -2.483", "F -0.711 1.796 3.442", "O 1.305 -2.049 1.330", "O 1.628 1.965 1.366", "O 0.409 0.003 2.412", "H 0.265 -2.421 -4.409", "H -1.249 -0.596 -4.510", "H -1.870 -2.593 -3.385", "H -2.776 -0.307 -0.411", "H -2.213 1.309 -2.053", "H -1.267 1.446 0.116", "H 2.755 0.326 -3.303", "H 0.843 1.876 -3.426", "H 2.197 1.743 -1.385", "H 1.015 -1.885 0.381", "H 0.844 -2.861 1.600", "H 1.088 2.771 1.405", "H 1.774 1.809 0.414", "H 0.887 0.822 1.997", "H 0.766 -0.910 2.004"], "saddle 3": ["F -2.919 1.344 2.145", "Si -1.629 2.283 1.624", "F -0.309 3.185 1.112", "F -2.235 2.296 0.109", "Si 1.225 -0.482 -1.141", "Si 2.252 -2.163 -2.419", "Si 0.455 0.821 -2.938", "Ge -0.855 -1.636 -0.732", "F -2.098 3.499 2.606", "O -1.277 -1.250 3.045", "O 1.800 0.922 1.696", "O -0.554 1.101 2.170", "H 1.441 -2.728 -3.545", "H 3.523 -1.692 -3.053", "H 2.644 -3.348 -1.594", "H -0.469 1.908 -2.489", "H 1.574 1.525 -3.640", "H -0.289 0.104 -4.022", "H -1.428 -2.511 -1.889", "H -0.762 -2.625 0.473", "H -2.018 -0.681 -0.347", "H -1.187 -1.859 2.290", "H -0.644 -1.578 3.704", "H 2.221 1.793 1.587", "H 1.791 0.490 0.764", "H -0.885 0.216 2.530", "H 0.630 1.067 1.955"], "the products' complex": ["F 1.135 -0.866 2.839", "Si -0.148 -1.870 2.647", "F -0.836 -2.421 4.032", "F 0.907 -3.192 2.659", "Si 0.910 0.704 -0.754", "Si 1.327 -1.479 -1.494", "Si 2.917 1.913 -0.723", "Ge -0.636 1.787 -2.226", "F -1.179 -0.491 2.748", "O -0.725 -2.311 1.174", "O -2.524 1.371 1.249", "O -2.643 -0.943 -0.251", "H 2.136 -1.399 -2.742", "H 0.070 -2.203 -1.815", "H 2.102 -2.260 -0.496", "H 2.686 3.325 -0.313", "H 3.523 1.917 -2.081", "H 3.897 1.310 0.221", "H -1.786 0.842 -2.632", "H -1.252 3.030 -1.548", "H 0.075 2.246 -3.516", "H -1.408 -1.752 0.734", "H -2.322 -0.796 -1.154", "H -1.936 0.851 1.835", "H -1.949 2.037 0.841", "H -2.670 -0.045 0.155", "H 0.330 0.696 0.611"], "saddle 4": ["F 1.469 -2.448 -1.145", "Si 2.196 -1.004 -1.467", "F 3.665 -1.528 -1.913", "F 2.464 0.626 -1.516", "Si -0.848 0.521 -0.422", "Si -0.931 2.417 -1.806", "Si -3.087 0.687 0.288", "Ge 0.070 1.594 1.533", "F 1.405 -0.922 -2.909", "O -1.016 -2.748 0.464", "O 1.108 -2.096 1.966", "O 2.418 -0.875 0.293", "H 0.421 2.868 -2.259", "H -1.693 2.151 -3.067", "H -1.569 3.643 -1.225", "H -3.572 2.031 0.744", "H -3.384 -0.230 1.434", "H -4.052 0.282 -0.784", "H -0.060 0.700 2.805", "H -0.522 2.971 1.967", "H 1.603 1.857 1.418", "H -0.636 -3.359 -0.188", "H -0.999 -1.874 0.002", "H 0.803 -1.438 2.615", "H 0.282 -2.400 1.490", "H 2.633 0.008 0.642", "H 1.833 -1.434 1.040"], "intermediate 4": ["F -1.250 0.436 4.834", "Si -0.916 0.201 3.254", "F -1.568 1.252 2.191", "F -2.261 -0.804 3.110", "Si 0.314 -0.664 -1.525", "Si 0.589 -1.300 -3.767", "Si -1.915 -1.346 -1.244", "Ge -0.089 1.687 -1.867", "F 0.435 1.224 3.411", "O 2.203 1.907 1.450", "O 2.081 -0.635 1.088", "O 0.112 -1.023 2.752", "H 1.871 -0.791 -4.345", "H -0.478 -0.843 -4.712", "H 0.645 -2.786 -3.927", "H -2.037 -2.833 -1.119", "H -2.863 -0.968 -2.340", "H -2.520 -0.795 0.006", "H -1.291 2.090 -2.772", "H -0.331 2.440 -0.526", "H 1.138 2.407 -2.498", "H 1.745 2.340 0.710", "H 1.541 1.878 2.173", "H 1.580 -0.755 0.163", "H 2.229 0.381 1.175", "H -0.333 -1.860 2.544", "H 1.370 -0.841 1.783"], "saddle 5": ["F -1.062 1.521 4.596", "Si -0.493 1.120 3.118", "F -1.949 0.298 2.805", "F -0.834 2.152 1.901", "Si 0.668 -0.477 -1.353", "Si -1.123 0.800 -2.171", "Si 1.566 -1.268 -3.371", "Ge 2.241 1.267 -0.838", "F 0.941 1.951 3.435", "O -2.848 -1.563 1.015", "O 0.336 -0.310 2.870", "O -0.286 -2.127 1.070", "H -2.203 -0.068 -2.735", "H -1.775 1.599 -1.089", "H -0.792 1.779 -3.252", "H 2.865 -1.978 -3.168", "H 1.839 -0.217 -4.399", "H 0.663 -2.257 -4.034", "H 2.503 2.287 -1.983", "H 1.812 2.122 0.383", "H 3.641 0.703 -0.470", "H -2.697 -0.794 1.602", "H -3.101 -1.184 0.158", "H 1.298 -0.238 2.967", "H 0.117 -1.597 0.137", "H -1.291 -2.028 0.990", "H -0.037 -1.495 1.815"], "intermediate 5": ["F -2.595 1.322 -0.679", "Si -1.028 1.658 -0.034", "F 0.536 2.045 0.627", "F -1.144 3.210 -0.576", "Si -0.092 -0.026 -1.377", "Si -0.142 -2.037 -0.177", "Si -1.360 -0.356 -3.317", "Ge 2.184 0.392 -1.978", "F -0.898 -2.194 3.842", "O -1.580 1.399 1.536", "O 2.233 0.493 2.093", "O -0.126 0.063 3.412", "H -1.498 -2.288 0.382", "H 0.827 -2.013 0.950", "H 0.208 -3.190 -1.053", "H -2.691 -0.940 -3.001", "H -1.583 0.926 -4.039", "H -0.671 -1.285 -4.255", "H 2.660 -0.584 -3.078", "H 3.127 0.224 -0.767", "H 2.366 1.828 -2.520", "H -0.691 0.539 2.752", "H -2.515 1.149 1.578", "H 1.728 1.068 1.479", "H 2.533 -0.245 1.540", "H 0.782 0.098 3.019", "H -0.571 -1.257 3.638"]}, "notes_on_the_results": {"doubts": ["For saddle 2: the surface is so flat that the vibrations don't confirm it as a saddle."]}, "run_times": ["search by a learned potential (OrbMol-v2) plus a model of solvation (27 atoms): 625 s on 32 vCPUs (AMD EPYC).", "convergence of saddles, with the descents to their ends, by B3LYP-D4 in C-PCM water, in PySCF, 10 runs (27 atoms): 731 to 1,391 s each on 16 vCPUs (AMD EPYC, Intel Xeon).", "relaxation of the lowest candidates by B3LYP-D4 in C-PCM water, in PySCF, 7 runs (27 atoms): 412 to 1,331 s each on 16 vCPUs (AMD EPYC, Intel Xeon).", "vibrations by B3LYP-D4 in C-PCM water, in PySCF, 13 runs (27 atoms): 543 to 1,011 s each on 32 vCPUs (AMD EPYC, Intel Xeon).", "def2-TZVPD single points in PySCF, in four functionals in SMD water, and in ωB97M-V also in C-PCM and a vacuum, 15 runs (27 atoms): 575 to 883 s each on 8 vCPUs (AMD EPYC, Intel Xeon).", "search by a learned potential (OrbMol-v2) plus a model of solvation, 3 runs (10 to 17 atoms): 31 to 170 s each on 16 vCPUs (AMD EPYC, Intel Xeon).", "relaxation of the lowest candidates by B3LYP-D4 in C-PCM water, in PySCF (17 atoms): 64 s on 8 vCPUs (AMD EPYC).", "vibrations by B3LYP-D4 in C-PCM water, in PySCF, 2 runs (14 to 17 atoms): 124 to 302 s each on 16 vCPUs (AMD EPYC).", "relaxation of the lowest candidates by B3LYP-D4 in C-PCM water, in PySCF, 4 runs (2 to 14 atoms): 12 to 149 s each on 4 vCPUs (AMD EPYC, Intel Xeon).", "vibrations by B3LYP-D4 in C-PCM water, in PySCF, 3 runs (2 to 10 atoms): 7 to 75 s each on 4 vCPUs (AMD EPYC, Intel Xeon).", "search by a learned potential (OrbMol-v2) plus a model of solvation, 2 runs (2 to 5 atoms): 11 to 22 s each on 4 vCPUs (AMD EPYC, Intel Xeon).", "def2-TZVPD single points in PySCF, in four functionals in SMD water, and in ωB97M-V also in C-PCM and a vacuum, 5 runs (2 to 17 atoms): 11 to 297 s each on 4 vCPUs (AMD EPYC, Intel Xeon)."]}